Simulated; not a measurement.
{"reaction": "Co(CO)2(NO)(PMe3) → Co(CO)(NO)(PMe3) + CO", "what": "Loss of CO from dicarbonyl(nitrosyl)(trimethylphosphine)cobalt as a neutral molecule, in the gas", "ligands": {"CO": "carbonyl", "NO": "nitrosyl", "PMe3": "trimethylphosphine"}, "about": "Each species is calculated as one uncharged molecule in vacuum, in its lowest form found, whatever its form in a real solid, liquid or vapour. Molecules are chosen to fill series, and some have never been made.", "series": ["Loss of CO from Co(CO)2(NO)Z (Z neutral) as a neutral molecule, in the gas"], "method": {"program": "The DFT code, in Gaussian basis sets, with all electrons and scalar relativity (X2C).", "structures": "Shapes, conformers and spins were searched with the learned potential OrbMol-v2. The lowest few of each spin were then relaxed in PBE0-D3(BJ), which also gave the harmonic vibrations. That used x2c-TZVPPall on C and H, and the energies' basis on other atoms.", "energies": "Single points on those structures, each with a search for lower electronic states, in x2c-TZVPPall (quadruple zeta from K on) with added diffuse functions, and with no counterpoise correction. Open shells are unrestricted, and so is a singlet where that lowers it. Each species has the spin that is lowest in ωB97M-V, which is the main method. ωB97M(2) is a double hybrid. Its second-order term can fail badly for a partly filled d shell, above all in the first row.", "thermal_terms": "An ideal gas at 1 bar, of rigid rotors with PBE0-D3(BJ)'s unscaled harmonic vibrations. The entropy of modes under about 100 cm⁻¹ is damped by Grimme's formula. Only one conformer counts, so entropies and free energies of floppy molecules are rough. All the methods share these terms, and the spin–orbit shift.", "charges_and_bond_orders": "Intrinsic charges and spin populations come from the DFT code's own form of intrinsic atomic orbitals, and bond orders are Wiberg–Mayer indices in similar orbitals.", "spin_orbit_coupling": "Only degenerate radicals' first-order lowering is counted, from their PBE0 orbitals, or for a free atom from the DFT code's built-in PBE atom."}, "check_against_measurements": "On 25 measured binding enthalpies of neutral ligands (mostly CO on transition metals, and amines and ethers on group 13), ωB97M-V is off by a mean of 13 kJ/mol (12%), and misses the marks that were set beforehand. Its changes between like molecules are 52% off, and 23 of the 27 clear ones have the right sign. The other methods' mean errors are PBE0-D3(BJ) 14% (a miss), r²SCAN-D4 17% (a miss), ωB97M(2) 27% (a miss), CCSD(T) 9.9% on 18. CCSD(T)'s leaves out 2 cases with a free Cu atom or opposed spins, withheld by a rule made after this check showed that such values can be far off.", "check_of_the_search": "Of 139 random reactions that were searched again, with 2.5 times the effort and other random starts, 0 of 263 species and 2 of 32 saddles came out over 4 kJ/mol lower. The largest fall in a barrier was 41 kJ/mol (13%). The reaction enthalpies moved by a mean of 0.1 kJ/mol (0.04%). That leaves out 1 whose repeat hadn't ended.", "doubts": ["Some of these results are doubtful; see the notes after them."], "products_less_reactants": {"enthalpy_at_298_K_kJ_per_mol": {"ωB97M-V": 123.1, "PBE0-D3(BJ)": 155.8, "r²SCAN-D4": 212.9, "ωB97M(2)": 295.8}, "agreement": "The 4 values agree on its sign. They span 173 kJ/mol, or 140% of ωB97M-V's.", "no_value": {"CCSD(T)": "A species has opposed spins, which this run wasn't set up to hold."}, "its_parts_kJ_per_mol": {"ωB97M-V electronic energy": 131.3, "spin–orbit shift": 0.0, "PBE0-D3(BJ) zero-point energy": -12.0, "heating to 298 K": 3.8}, "PBE0-D3(BJ)_entropy_at_298_K_J_per_mol_K": 171, "ωB97M-V_Gibbs_energy_at_1_bar_kJ_per_mol": {"298 K": 72, "500 K": 37, "700 K": 1}, "D3(BJ)_dispersion's_part_of_PBE0's_value_kJ_per_mol": 12.0}, "the_broken_bond_in_PBE0-D3(BJ)": {"ligand": "CO", "distances_Å": {"Co–C": 1.775}, "bond_order": 0.74, "relaxed_force_constant_N_per_m": 263, "ligand's_intrinsic_charge_e": -0.25, "ligand's_Bader_charge_e": -0.22, "electronic_energy_to_part_the_unrelaxed_fragments_kJ_per_mol": 192, "their_relaxation_afterwards_kJ_per_mol": {"the rest": -27, "the ligand": -2}}, "ceilings_on_the_rate": {"method": "A rough ceiling, as no path was searched: the equilibrium constant, times the rate at which the two products would rejoin if every collision of hard spheres 5 Å across did so, and at most kT/h. A barrier to rejoining, a change of spin or the need to line up makes the real rate lower, perhaps by powers of ten. It's the forward rate alone, in the high-pressure limit, so a small molecule at a reactor's pressure can be far slower, and a surface far faster. The rates aren't checked against measurements, and an error of 10 kJ/mol changes one 8-fold at 300 °C. The methods share their entropies, whose error can be tenfold too, and isn't in the spread.", "200 °C": {"log10_of_the_rate_per_s": {"ωB97M-V": 5.3, "PBE0-D3(BJ)": 1.7, "r²SCAN-D4": -4.6, "ωB97M(2)": -13.7}, "spread_across_methods_in_powers_of_ten": 19.1, "in_ωB97M-V": {"set_by": "the products' parting", "ΔH_kJ_per_mol": 123, "log10_of_the_prefactor_of_exp(−ΔH/RT)_per_s": 18.9}}, "300 °C": {"log10_of_the_rate_per_s": {"ωB97M-V": 7.7, "PBE0-D3(BJ)": 4.7, "r²SCAN-D4": -0.5, "ωB97M(2)": -8.0}, "spread_across_methods_in_powers_of_ten": 15.7, "in_ωB97M-V": {"set_by": "the products' parting", "ΔH_kJ_per_mol": 122, "log10_of_the_prefactor_of_exp(−ΔH/RT)_per_s": 18.8}}, "400 °C": {"log10_of_the_rate_per_s": {"ωB97M-V": 9.3, "PBE0-D3(BJ)": 6.8, "r²SCAN-D4": 2.4, "ωB97M(2)": -4.1}, "spread_across_methods_in_powers_of_ten": 13.4, "in_ωB97M-V": {"set_by": "the products' parting", "ΔH_kJ_per_mol": 121, "log10_of_the_prefactor_of_exp(−ΔH/RT)_per_s": 18.7}}}, "species": [{"species": "Co(CO)2(NO)(PMe3)", "name": "dicarbonyl(nitrosyl)(trimethylphosphine)cobalt", "formula": "C5H9CoNO3P", "spin": "singlet", "⟨S²⟩_in_ωB97M-V": 0.516, "starts_relaxed": {"by the learned potential": 24, "by DFT, until clearly higher": 3}, "in_PBE0-D3(BJ)": {"bonds_to_the_centre": [{"ligand": "CO", "count": 2, "distances_Å": {"Co–C": 1.775}, "bond_order": 0.74, "relaxed_force_constant_N_per_m": 263, "ligand's_intrinsic_charge_e": -0.25}, {"ligand": "NO", "count": 1, "distances_Å": {"Co–N": 1.641}, "bond_order": 1.05, "relaxed_force_constant_N_per_m": 314, "ligand's_intrinsic_charge_e": -0.35}, {"ligand": "PMe3", "count": 1, "distances_Å": {"Co–P": 2.184}, "bond_order": 0.38, "relaxed_force_constant_N_per_m": 143, "ligand's_intrinsic_charge_e": 0.24}], "angles_degrees": {"C–Co–C": [103], "C–Co–N": [120, 121], "C–Co–P": [99], "N–Co–P": [111]}, "centre's_charge_e": {"intrinsic": 0.6, "Bader": 0.57}, "centre's_intrinsic_spin_population": 0.75, "dipole_moment_D": 5.03, "highest_filled_level_eV": -6.07, "orbital_gap_eV": 4.93, "zero_point_energy_kJ_per_mol": 365.9, "entropy_at_298_K_J_per_mol_K": 509, "strongest_harmonic_infrared_bands_[cm⁻¹,km/mol]": [[611, 79], [968, 160], [1885, 1260], [2080, 1058], [2121, 596]], "atoms_Å": "Co 0.000 0.000 0.000; C -1.209 -1.101 -0.690; O -1.991 -1.819 -1.110; C 1.387 -0.217 -1.085; O 2.295 -0.359 -1.762; N -0.426 1.500 0.509; O -0.710 2.547 0.919; C 1.316 -2.878 1.294; P 0.669 -1.223 1.682; C 2.010 -0.489 2.670; C -0.603 -1.576 2.935; H 2.171 -2.784 0.623; H 1.625 -3.409 2.197; H 0.546 -3.456 0.782; H 2.881 -0.334 2.033; H 2.286 -1.129 3.510; H 1.687 0.482 3.044; H -1.422 -2.125 2.470; H -0.199 -2.161 3.763; H -1.000 -0.634 3.316"}}, {"species": "Co(CO)(NO)(PMe3)", "name": "carbonyl(nitrosyl)(trimethylphosphine)cobalt", "formula": "C4H9CoNO2P", "spin": "singlet", "⟨S²⟩_in_ωB97M-V": 1.165, "starts_relaxed": {"by the learned potential": 24, "by DFT, until clearly higher": 4}, "in_PBE0-D3(BJ)": {"bonds_to_the_centre": [{"ligand": "CO", "count": 1, "distances_Å": {"Co–C": 1.771}, "bond_order": 0.89, "relaxed_force_constant_N_per_m": 276, "ligand's_intrinsic_charge_e": -0.28}, {"ligand": "NO", "count": 1, "distances_Å": {"Co–N": 1.686}, "bond_order": 0.93, "relaxed_force_constant_N_per_m": 289, "ligand's_intrinsic_charge_e": -0.46}, {"ligand": "PMe3", "count": 1, "distances_Å": {"Co–P": 2.228}, "bond_order": 0.42, "relaxed_force_constant_N_per_m": 121, "ligand's_intrinsic_charge_e": 0.17}], "angles_degrees": {"C–Co–N": [127], "C–Co–P": [106], "N–Co–P": [120]}, "centre's_charge_e": {"intrinsic": 0.57, "Bader": 0.62}, "centre's_intrinsic_spin_population": 1.42, "dipole_moment_D": 5.87, "highest_filled_level_eV": -5.44, "orbital_gap_eV": 3.63, "zero_point_energy_kJ_per_mol": 340.4, "entropy_at_298_K_J_per_mol_K": 482, "strongest_harmonic_infrared_bands_[cm⁻¹,km/mol]": [[958, 43], [969, 155], [1310, 33], [1827, 893], [2082, 1015]], "atoms_Å": "Co 0.000 0.000 0.000; C -0.866 0.180 -1.534; O -1.345 0.336 -2.562; N 0.597 1.243 0.971; O 1.073 2.122 1.588; C 2.527 -2.126 0.991; P 1.142 -1.905 -0.173; C 0.216 -3.466 0.021; C 1.951 -2.126 -1.789; H 3.209 -1.281 0.896; H 2.142 -2.132 2.011; H 3.070 -3.055 0.802; H -0.582 -3.509 -0.721; H 0.870 -4.331 -0.103; H -0.237 -3.503 1.013; H 2.528 -3.052 -1.822; H 1.192 -2.141 -2.573; H 2.614 -1.281 -1.977"}}, {"species": "CO", "name": "carbon monoxide", "formula": "CO", "smiles": "[C-]#[O+]", "spin": "singlet"}], "notes_on_the_results": {"doubts": ["Without the double hybrid the functionals' values of the reaction energy still span 90 kJ/mol, and no CCSD(T) decides between them.", "The reaction energy by ωB97M(2) lies 83 kJ/mol outside the range of ωB97M-V, PBE0-D3(BJ) and r²SCAN-D4. Either side may be wrong, as where one determinant describes a species badly.", "In ωB97M-V, Co(CO)2(NO)(PMe3) is a mixture of spins (⟨S²⟩ is 0.52, against 0.00 for a pure singlet), and its energy isn't corrected for that.", "The DFT code warned of Co(CO)2(NO)(PMe3) in r²SCAN-D4 (changed spin), so that method's value is less sure.", "In ωB97M-V, Co(CO)(NO)(PMe3) is a mixture of spins (⟨S²⟩ is 1.17, against 0.00 for a pure singlet), and its energy isn't corrected for that."]}, "run_times": ["search over shapes, conformers and spins, with the learned potential OrbMol-v2, 3 runs (2 to 20 atoms): 11 to 130 s each on 4 vCPUs (AMD EPYC, Intel Xeon).", "PBE0-D3(BJ) relaxations and vibrations, in the DFT code, 2 runs (18 to 20 atoms): 2,327 to 2,413 s each on 8 vCPUs (AMD EPYC).", "single points in four functionals, with PBE0's charges and bond orders, in the DFT code, 2 runs (18 to 20 atoms): 605 to 641 s each on 8 vCPUs (AMD EPYC).", "PBE0-D3(BJ) relaxations and vibrations, in the DFT code (2 atoms): 6 s on 4 vCPUs (AMD EPYC).", "single points in four functionals, with PBE0's charges and bond orders, in the DFT code (2 atoms): 9 s on 4 vCPUs (AMD EPYC).", "CCSD(T) in a triple-zeta basis, and MP2 in a quadruple-zeta one, in the DFT code, 2 runs (20 atoms): 79 to 104 s each on one H100.", "CCSD(T) in a triple-zeta basis, and MP2 in a quadruple-zeta one, in the DFT code, 2 runs (18 atoms): 4,603 to 5,298 s each on 16 vCPUs (Intel Xeon).", "CCSD(T) in a triple-zeta basis, and MP2 in a quadruple-zeta one, in the DFT code (2 atoms): 3 s on 4 vCPUs (AMD EPYC).", "PBE0-D3(BJ) single points of the two unrelaxed fragments, in the DFT code (18 atoms): 79 s on 8 vCPUs (AMD EPYC)."]}